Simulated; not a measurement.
{"formula": "Nb2Ni9Cu", "space_group": "P4/mmm", "property": "plasma frequency and Fermi velocity", "method": {"name": "r²SCAN", "program": "Our DFT code and BoltzTraP2 26.3.1", "known_error": "In our tests on 28 metals, its plasma frequencies missed the measured ones by 13% in the median and were mostly too high, most of all in the magnets Fe and FeSn, at 1.7 and 2.6 times the measured."}, "notes": ["BoltzTraP2 interpolated the bands from 945 irreducible k-points. The sums over the Fermi surface are at 300 K, without spin–orbit coupling. The plasma frequency is Drude's, unscreened. All electrons are taken to have one mean free path λ, which isn't calculated. Correlations that make electrons heavier are left out.", "These are the figures of the magnetic order that is given, and can change much with that order."], "caution": "The crystal's structure or ground state is in some doubt; see the notes after the results.", "structure": {"cell": {"a": 3.61, "c": 10.67}, "sites": [["Nb", "2g", 0, 0, 0.3223], ["Ni", "1c", 0.5, 0.5, 0], ["Ni", "2e", 0, 0.5, 0.5], ["Ni", "2h", 0.5, 0.5, 0.3325], ["Ni", "4i", 0, 0.5, 0.1613], ["Cu", "1a", 0, 0, 0]], "relaxed_in": "r²SCAN", "starting_structure": "a calculated one from the Alexandria database"}, "values": {"plasma_frequency_eV": 2.49, "rms_fermi_velocity_1e5_m_per_s": 2.47, "resistivity_times_mean_free_path_1e-16_ohm_m2": 24.6, "lowest_plasma_frequency_eV": 2.08, "highest_plasma_frequency_eV": 2.68, "resistivity_times_mean_free_path_along_best_axis_1e-16_ohm_m2": 21.3, "resistivity_times_mean_free_path_along_worst_axis_1e-16_ohm_m2": 35.7, "spin_polarisation_of_current_percent": -7}, "ground_state": {"method": "r²SCAN", "program": "our DFT code", "energy_above_hull_meV_per_atom": 22, "magnetic_order": "ferromagnetic", "kind_of_order_is_decided_in_this_method": false}, "repeats": [{"of": "a sum over the Fermi surface", "report": ["Fermi surface at 300 K, on the structure that our DFT code relaxed, by BoltzTraP2 on VASP's bands in r²SCAN without spin–orbit coupling.", "The plasma frequency is 2.67 eV in the ab plane and 2.07 along c, with a root mean square of 2.49. The root-mean-square velocity is 2.39 × 10⁵ m/s.", "With one mean free path for all electrons, the resistivity times that path is 21.2 × 10⁻¹⁶ Ω m² in the ab plane and 34.9 along c, with a harmonic mean of 24.4.", "The mean plasma frequency is 1.70 eV for the majority spin and 1.82 eV for the minority spin, which add in squares. In this sum the two have 0.08 and 0.39 states per eV and atom, with root-mean-square velocities of 3.89 and 1.93 × 10⁵ m/s. With one relaxation time, the current's spin polarisation is 7%, in favour of the minority spin.", "Each run chooses its own uniform k-mesh, which here has 30,000 points, so part of any difference from another run may be the mesh's."], "run_times": {"this_calculation": ["BoltzTraP2, band interpolation and Boltzmann transport, 5 runs (12 atoms, 22 bands): from 6 s (60 irreducible k-points) to 44 s (2,288 irreducible k-points) on 4 vCPUs (AMD EPYC), summing to 88 s."]}}], "notes_on_the_results": {"notes": ["The plasma frequency is 2.68 eV in the ab plane and 2.08 along c, with a root mean square of 2.49.", "The resistivity times λ is 21.3 × 10⁻¹⁶ Ω m² in the ab plane and 35.7 along c, with a harmonic mean of 24.6.", "The mean plasma frequency is 1.70 eV for the majority spin and 1.82 eV for the minority spin, which add in squares. In these sums the two spins have 0.09 and 0.37 states per eV and atom, with root-mean-square velocities of 3.87 and 2.00 × 10⁵ m/s. With one relaxation time, the current's spin polarisation is 7%, in favour of the minority spin.", "The remaining notes are on the crystal's structure and ground state.", "The magnetic order is undecided, since the lowest states are too close to rank with confidence. DFT often gives a metal weak moments that the real one lacks, so this one's may not be real."]}, "run_times": {"this_property": ["Our DFT code, r²SCAN single point with band energies, 9 runs (12 atoms, 600 k-points, spin-polarised): from 11 s (bands at 60 k-points) to 75 s (bands at 320 k-points) on 16 vCPUs, summing to 6.2 min.", "BoltzTraP2, band interpolation and Boltzmann transport, 4 runs (12 atoms): from 5 s (21 bands, 60 irreducible k-points) to 14 s (22 bands, 945 irreducible k-points) on 4 vCPUs (AMD EPYC), summing to 33 s.", "Together these used 1.7 vCPU-hours."]}}